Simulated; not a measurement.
{"formula": "CoPdPt3", "space_group": "C2/m", "property": "Bader charges", "method": {"name": "r²SCAN, with Bader's analysis of the density", "program": "our DFT code", "known_error": "In our tests on over 100 crystals, our DFT code's and VASP's mean charges of an element differed by 0.01 e in the median, and by about 0.3 e at most, in perchlorates, where our DFT code's match a calculation with all the electrons."}, "notes": ["Sites are numbered by element in the order of the structure's list, and are given only where an element's atoms differ by 0.05 e or more.", "A Bader charge is not an oxidation state: in a salt it's usually smaller, and in an alloy it also counts how the atoms share the space.", "Our own script averages the atoms' charges, and gives any maximum of the density on a bond between two like atoms of a non-metal or metalloid to those atoms.", "Electrons between the atoms, as in an electride, count as an atom's unless the density has a maximum there.", "The values leave out spin–orbit coupling.", "The remaining notes are on the crystal's structure and ground state.", "r²SCAN puts the magnetic metals Cr, Fe and Co too low in energy beside many of their compounds, so one that has been made can seem unstable, most of all where that element is among its competing phases.", "r²SCAN can give a metal moments that are too large, or that the real one lacks, and can choose the wrong order."], "caution": "The crystal's structure or ground state is in some doubt; see the notes after the results.", "structure": {"cell": {"a": 19.565, "b": 2.738, "c": 5.508, "beta": 98.59}, "sites": [["Co", "4i", 0.0987, 0, 0.0492], ["Pd", "4i", 0.3034, 0, 0.6546], ["Pt", "4i", 0.1002, 0, 0.5569], ["Pt", "4i", 0.3014, 0, 0.144], ["Pt", "4i", 0.4982, 0, 0.758]], "relaxed_in": "r²SCAN", "starting_structure": "a calculated one from the Alexandria database"}, "values": {"mean_charges_e": {"Co": 0.68, "Pd": -0.01, "Pt": -0.22}, "charges_of_unlike_sites_e": {"Pt1": -0.17, "Pt2": -0.22, "Pt3": -0.29}, "mean_basin_volumes_Å3": {"Co": 10.3, "Pd": 14.6, "Pt": 16.0}}, "ground_state": {"method": "r²SCAN", "program": "our DFT code", "energy_above_hull_meV_per_atom": 33, "magnetic_order": "antiferromagnetic", "kind_of_order_is_decided_in_this_method": false}, "notes_on_the_results": {"notes": ["The remaining notes are on the crystal's structure and ground state.", "The magnetic order is undecided, since the lowest states are too close to rank with confidence."]}, "run_times": {"this_property": ["Our DFT code, r²SCAN single point with Bader charges (20 atoms, 400 k-points, spin-polarised): 3.0 min on 16 vCPUs (AMD EPYC)."]}}